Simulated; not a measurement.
{"material": "amorphous SiO₂/largely crystalline HfO₂ with an oxide layer of 50% Ca and 50% Ga", "family": "dipole layers between amorphous silica and largely crystalline hafnia", "design": {"dopant": "Ca", "codopant": "Ga", "share": 50}, "added_cations_1e14_per_cm2": {"Ca": 3.63, "Ga": 3.63}, "method": "Learned potentials made this structure. NEP89 quenched the two films, and PET-MAD relaxed them, and then, with every mass set to 25 u, melted the middle of the stack at 5000 K, held it at 3200 K for 4.5 ps, cooled it to 1400 K in 9 ps and then to 100 K, and relaxed it. r²SCAN at 500 eV (PAW, Γ point, dipole correction) then relaxed it for up to 12 steps, towards 0.12 eV/Å. Atoms tagged 0 stayed where the potentials put them, and those tagged 2 moved as one body. The undoped stacks' and crystalline oxides' values were calculated beforehand in the DFT code, with the same PAW files. A threshold shift is the vacuum step of a blank, which is the same stack with a layer of HfO₂, less this stack's.", "check_against_measurements": "This method missed its check: for six elements, differences between mean shifts were 0.32 V off, where 0.25 was allowed and predicting no change gives 0.44. That supports a large change's direction, and not its size. The other quantities are unchecked. No measured shift was compared for Ca. No measured shift was compared for Ga.", "limits": "There is no silicon channel, gate metal or fixed charge, and the layer was put at the interface by hand. The potentials have no explicit long-range electrostatics. PET-MAD's energies favour large dipoles more than r²SCAN's do, so it probably exaggerates differences between layers. The slab's free faces can set its gap. The melt's height is fixed by an assumed volume for each oxide, which the added thickness mostly repeats.", "note": "This is one small glass. Its step scatters from glass to glass by 0.6 to 1.2 V, depending on the layer, so only the mean of many is a prediction. A state's shares are as the DFT code divides it among the atoms, and another division would give other shares.", "zero_of_the_shifts": "The blank only adds HfO₂ to HfO₂, which should shift nothing, yet its vacuum step lies 0.26 ± 0.05 V from that of the stack with no layer, for an unknown cause. So the zero of these shifts is unsure by about that much, and those from the blank were mostly more negative than the measured ones.", "threshold_shift_of_all_cells_V": {"mean": -0.454, "standard_error": 0.081, "cells": 127, "mean_from_the_stack_with_no_layer": -0.193}, "r2SCAN": {"vacuum_step_hafnia_less_silica_eV": 0.395, "slab_gap_eV": 3.387, "highest_filled_state_shares": {"O": 0.96, "Si": 0.0, "Hf": 0.04, "Ca": 0.0, "Ga": 0.0}, "lowest_empty_state_shares": {"O": 0.62, "Si": 0.08, "Hf": 0.08, "Ca": 0.08, "Ga": 0.13}, "threshold_shift_V": -1.966, "largest_force_left_eV_per_angstrom": 0.321, "dopants": {"Ca": {"effective_coordination_number": 4.73, "oxygen_bond_angstrom": 2.356, "share_of_its_oxygens_on_Si": 0.69, "share_of_its_oxygens_on_Hf": 0.44}, "Ga": {"effective_coordination_number": 4.04, "oxygen_bond_angstrom": 1.859, "share_of_its_oxygens_on_Si": 0.43, "share_of_its_oxygens_on_Hf": 0.57}}, "Si_O_Si_bridges": 40, "oxygens_on_one_Si": 16, "O_O_bonds": 0}, "structure_from_the_learned_potentials": {"cell_angstrom": [10.5, 10.5, 29.0], "elements": "O Si Si O O Si Si O O Si O O O O O O Si Si O O O O O Si O O O O O Si O O Si Si Si O O O O O Si O Si O O Si O Si O O O O O O Si Si Si O Si O Si O O O O O Si Si Si O O O O O O O Hf O O Hf Hf O Hf O Hf O O Hf O O O Hf O O Hf O Hf O O Hf O O O O Hf O O O Hf Hf O O O Hf O Hf O Hf O O O Hf O Hf O Hf O O O Hf O O Hf O O Hf O Hf O O O Hf O O O O O Ca Ga O O Ca Ga Ca Ca O O Ga Ga O O O", "tags": "011101101001001000001100111100000101100011010011010001100011010011011000122121121211212112122221111211222212211222212111211221121211122122112122111111111111111111", "positions_angstrom": [[3.617, 1.126, 7.542], [10.072, 3.62, 11.495], [4.255, 0.928, 13.519], [4.793, 8.709, 11.13], [2.63, 7.328, 5.715], [6.874, 6.07, 11.881], [2.29, 2.197, 11.598], [6.095, 4.151, 5.952], [8.238, 5.968, 11.072], [1.507, 3.139, 6.338], [9.418, 0.23, 6.169], [10.188, 7.572, 10.916], [2.141, 4.634, 6.099], [0.182, 6.115, 6.161], [6.65, 2.626, 10.005], [10.441, 2.784, 6.006], [6.279, 2.517, 6.142], [1.749, 6.162, 6.491], [7.219, 9.412, 7.02], [8.988, 1.961, 8.092], [2.909, 0.993, 12.536], [8.044, 9.289, 11.202], [2.459, 2.173, 5.441], [8.832, 9.543, 7.122], [6.598, 4.946, 12.994], [2.193, 8.246, 15.316], [0.13, 10.013, 10.937], [1.405, 8.441, 12.721], [9.32, 8.074, 6.725], [2.61, 7.685, 8.811], [4.846, 8.746, 6.482], [6.202, 2.205, 7.741], [6.778, 5.261, 6.942], [9.219, 3.398, 17.632], [9.443, 6.507, 7.097], [9.092, 3.496, 10.182], [2.624, 3.29, 17.093], [1.699, 2.822, 7.933], [9.465, 6.393, 8.728], [7.808, 2.2, 5.69], [9.132, 10.027, 10.268], [5.702, 6.199, 10.78], [3.26, 8.761, 6.258], [2.067, 8.312, 10.166], [5.09, 1.649, 5.426], [9.194, 1.832, 6.467], [2.885, 1.807, 10.11], [0.892, 8.593, 11.228], [9.324, 9.931, 8.62], [0.193, 5.073, 10.983], [3.969, 6.852, 9.124], [2.619, 8.9, 7.736], [6.53, 4.688, 8.442], [8.45, 1.02, 10.456], [2.34, 4.177, 13.762], [3.077, 2.262, 8.569], [6.088, 8.315, 7.388], [6.265, 6.781, 6.898], [9.665, 6.171, 10.341], [0.686, 2.412, 11.436], [3.602, 1.123, 5.911], [2.755, 3.611, 12.273], [8.343, 5.433, 6.598], [1.749, 6.509, 8.099], [9.619, 8.469, 15.615], [8.196, 5.883, 15.446], [5.746, 3.326, 8.819], [8.285, 2.316, 9.524], [5.105, 7.507, 10.074], [5.972, 8.356, 9.021], [3.092, 10.142, 5.408], [4.138, 3.494, 8.669], [9.024, 2.794, 16.08], [0.349, 7.935, 21.568], [0.398, 9.686, 23.523], [6.94, 8.134, 15.177], [1.763, 9.685, 22.048], [1.33, 3.106, 14.516], [4.511, 9.453, 16.622], [7.012, 2.678, 22.067], [0.474, 8.044, 19.412], [5.601, 0.933, 21.578], [6.248, 6.066, 14.766], [1.642, 2.798, 19.789], [9.604, 4.429, 23.159], [7.653, 0.474, 17.277], [8.456, 9.682, 23.588], [8.059, 0.709, 19.257], [7.692, 0.363, 14.668], [8.124, 4.428, 21.78], [6.025, 4.265, 15.581], [7.012, 6.179, 22.066], [3.199, 9.683, 23.583], [8.458, 6.182, 23.588], [1.763, 2.684, 22.046], [9.472, 7.26, 18.396], [8.441, 7.379, 16.759], [3.636, 4.37, 14.638], [6.785, 6.225, 19.892], [7.015, 9.68, 22.062], [1.656, 9.69, 19.988], [4.115, 6.948, 13.581], [5.642, 2.678, 23.539], [5.597, 4.428, 21.58], [1.762, 6.185, 22.048], [2.878, 7.935, 21.764], [1.427, 6.235, 19.784], [8.127, 7.93, 21.775], [9.602, 7.931, 23.158], [1.681, 4.535, 18.646], [0.253, 0.431, 15.577], [5.598, 7.924, 21.58], [8.457, 2.678, 23.592], [9.604, 0.932, 23.157], [5.643, 6.177, 23.539], [6.325, 9.736, 16.12], [0.347, 4.434, 21.567], [2.059, 1.785, 15.956], [4.875, 4.146, 18.41], [9.714, 10.088, 19.268], [0.399, 2.684, 23.524], [4.214, 4.584, 16.558], [7.954, 4.268, 18.074], [4.345, 4.432, 23.161], [5.642, 9.681, 23.529], [3.382, 7.803, 17.088], [1.462, 5.578, 13.743], [2.881, 0.932, 21.762], [6.868, 9.745, 19.945], [4.346, 7.931, 23.161], [4.16, 7.872, 18.906], [7.099, 2.447, 19.926], [0.854, 0.923, 19.343], [2.876, 4.437, 21.764], [0.398, 6.182, 23.525], [5.97, 7.997, 19.458], [0.352, 0.938, 21.566], [4.347, 0.931, 23.159], [0.035, 4.362, 17.548], [9.57, 2.104, 18.589], [8.129, 0.931, 21.772], [6.47, 4.276, 19.41], [3.2, 2.684, 23.575], [3.2, 6.185, 23.58], [5.458, 1.755, 12.829], [6.74, 7.416, 12.841], [9.273, 3.621, 12.883], [7.044, 2.93, 13.939], [5.011, 8.314, 12.899], [1.429, 8.443, 17.664], [4.867, 6.538, 16.231], [8.469, 8.898, 13.532], [8.962, 0.926, 15.884], [10.031, 4.552, 14.783], [6.246, 0.308, 11.177], [1.738, 0.77, 17.618], [2.721, 5.808, 17.4], [0.761, 9.164, 16.079], [2.298, 7.242, 13.789], [6.898, 8.363, 17.651], [3.741, 1.32, 15.01], [4.992, 9.938, 13.692]]}, "structure_after_r2SCAN": {"cell_angstrom": [10.5, 10.5, 29.0], "elements": "O Si Si O O Si Si O O Si O O O O O O Si Si O O O O O Si O O O O O Si O O Si Si Si O O O O O Si O Si O O Si O Si O O O O O O Si Si Si O Si O Si O O O O O Si Si Si O O O O O O O Hf O O Hf Hf O Hf O Hf O O Hf O O O Hf O O Hf O Hf O O Hf O O O O Hf O O O Hf Hf O O O Hf O Hf O Hf O O O Hf O Hf O Hf O O O Hf O O Hf O O Hf O Hf O O O Hf O O O O O Ca Ga O O Ca Ga Ca Ca O O Ga Ga O O O", "tags": "011101101001001000001100111100000101100011010011010001100011010011011000122121121211212112122221111211222212211222212111211221121211122122112122111111111111111111", "positions_angstrom": [[3.617, 1.126, 7.542], [10.162, 3.612, 11.47], [4.429, 0.899, 13.406], [4.864, 8.666, 11.115], [2.63, 7.328, 5.715], [6.932, 6.102, 11.87], [2.416, 2.241, 11.591], [6.095, 4.151, 5.952], [8.314, 6.081, 11.083], [1.507, 3.139, 6.338], [9.418, 0.23, 6.169], [10.299, 7.614, 10.734], [2.141, 4.634, 6.099], [0.182, 6.115, 6.161], [6.687, 2.671, 9.993], [10.441, 2.784, 6.006], [6.279, 2.517, 6.142], [1.749, 6.162, 6.491], [7.219, 9.412, 7.02], [8.988, 1.961, 8.092], [3.022, 1.034, 12.52], [8.222, 9.235, 11.277], [2.459, 2.173, 5.441], [8.832, 9.543, 7.122], [6.869, 4.943, 12.965], [2.64, 8.378, 15.217], [0.213, 10.07, 10.882], [1.143, 8.447, 12.771], [9.32, 8.074, 6.725], [2.61, 7.685, 8.811], [4.846, 8.746, 6.482], [6.202, 2.205, 7.741], [6.778, 5.261, 6.942], [9.857, 3.389, 17.738], [9.443, 6.507, 7.097], [9.157, 3.443, 10.192], [3.17, 3.219, 17.022], [1.699, 2.822, 7.933], [9.465, 6.393, 8.728], [7.808, 2.2, 5.69], [9.191, 10.024, 10.268], [5.777, 6.168, 10.747], [3.26, 8.761, 6.258], [2.162, 8.344, 10.205], [5.09, 1.649, 5.426], [9.194, 1.832, 6.467], [2.935, 1.785, 10.094], [0.93, 8.634, 11.201], [9.324, 9.931, 8.62], [0.224, 5.089, 10.966], [3.969, 6.852, 9.124], [2.619, 8.9, 7.736], [6.53, 4.688, 8.442], [8.428, 0.977, 10.436], [2.64, 4.25, 13.703], [3.077, 2.262, 8.569], [6.088, 8.315, 7.388], [6.265, 6.781, 6.898], [9.718, 6.2, 10.324], [0.813, 2.453, 11.428], [3.602, 1.123, 5.911], [2.932, 3.674, 12.181], [8.343, 5.433, 6.598], [1.749, 6.509, 8.099], [10.224, 8.589, 15.795], [8.809, 5.846, 15.506], [5.746, 3.326, 8.819], [8.286, 2.303, 9.537], [5.124, 7.473, 10.074], [5.972, 8.356, 9.021], [3.092, 10.142, 5.408], [4.138, 3.494, 8.669], [9.68, 2.768, 16.202], [1.063, 7.888, 21.512], [1.112, 9.64, 23.467], [7.659, 8.108, 15.104], [2.478, 9.638, 21.992], [1.688, 3.106, 14.437], [5.151, 9.373, 16.41], [7.727, 2.631, 22.01], [1.183, 7.964, 19.389], [6.315, 0.886, 21.522], [6.923, 6.054, 14.76], [2.356, 2.7, 19.722], [10.318, 4.382, 23.102], [8.281, 0.433, 17.305], [9.17, 9.636, 23.532], [8.699, 0.681, 19.275], [8.126, 0.386, 14.686], [8.838, 4.381, 21.724], [6.548, 4.21, 15.491], [7.727, 6.132, 22.01], [3.913, 9.636, 23.526], [9.172, 6.135, 23.532], [2.478, 2.637, 21.989], [10.14, 7.175, 18.459], [9.145, 7.338, 16.82], [3.987, 4.36, 14.52], [7.408, 6.173, 19.831], [7.73, 9.633, 22.006], [2.358, 9.657, 19.92], [3.846, 6.905, 13.072], [6.357, 2.631, 23.482], [6.311, 4.381, 21.524], [2.476, 6.138, 21.992], [3.593, 7.888, 21.708], [2.173, 6.192, 19.76], [8.841, 7.883, 21.718], [10.317, 7.884, 23.102], [2.384, 4.478, 18.646], [0.69, 0.512, 15.374], [6.312, 7.877, 21.523], [9.171, 2.631, 23.535], [10.319, 0.885, 23.101], [6.357, 6.13, 23.483], [7.01, 9.64, 16.152], [1.061, 4.387, 21.51], [2.408, 1.829, 15.856], [5.445, 4.184, 18.285], [10.365, 10.053, 19.278], [1.114, 2.637, 23.468], [4.724, 4.538, 16.394], [8.562, 4.251, 18.101], [5.06, 4.385, 23.104], [6.356, 9.634, 23.473], [3.958, 7.765, 16.942], [1.634, 5.563, 13.814], [3.595, 0.886, 21.706], [7.532, 9.671, 19.887], [5.06, 7.884, 23.104], [4.824, 7.819, 18.719], [7.701, 2.419, 19.874], [1.489, 0.849, 19.319], [3.591, 4.39, 21.708], [1.113, 6.135, 23.468], [6.583, 7.938, 19.432], [1.066, 0.891, 21.51], [5.061, 0.884, 23.102], [0.672, 4.344, 17.676], [10.204, 2.095, 18.689], [8.844, 0.884, 21.715], [7.013, 4.234, 19.359], [3.914, 2.637, 23.519], [3.914, 6.138, 23.523], [5.608, 1.734, 12.695], [6.714, 7.373, 12.905], [9.398, 3.557, 12.873], [7.225, 2.858, 13.746], [4.981, 8.21, 12.913], [2.085, 8.36, 17.635], [5.352, 6.525, 15.901], [9.106, 9.042, 13.56], [9.455, 0.959, 15.862], [10.343, 4.404, 14.73], [6.314, 0.048, 11.265], [2.098, 0.568, 17.419], [3.329, 5.777, 17.298], [1.367, 9.378, 16.202], [2.263, 7.326, 13.776], [7.539, 8.248, 17.624], [4.029, 1.285, 14.921], [5.136, 9.92, 13.424]]}, "run_times": ["melt and quench of 2 cells with the learned potential PET-MAD, 64 runs (162 atoms): 1,924 to 5,153 s each on 4 vCPUs (AMD EPYC, Intel Xeon).", "r²SCAN relaxation, 127 runs (162 atoms): 104 to 951 s each on 16 vCPUs (AMD EPYC, Intel Xeon).", "HSE06 single point, 4 runs (162 atoms): 453 to 1,264 s each on 16 vCPUs (AMD EPYC, Intel Xeon)."]}